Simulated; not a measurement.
{"formula": "PdGeSeS2", "space_group": "C2/m", "property": "self-trapping of a carrier as a small polaron", "of": {"carrier": "hole"}, "method": {"name": "r²SCAN+rVV10 supercell at one k-point, searched from several distortions in PBEsol, with the carrier's self-interaction avoided by taking its energy from an orbital of the distorted, neutral cell and its forces from a run with a twentieth of it", "program": "VASP 6.6.1, with our DFT code for the permittivities", "known_error": "In 34 cases in oxides and halides, of which only three were free holes, it agreed with measurement on whether a carrier traps itself."}, "notes": ["Only a few of the crystal's bonds and sites were distorted, so a trap elsewhere isn't ruled out.", "The remaining notes are on the crystal's structure and ground state.", "The gap in r²SCAN+rVV10 is typically 20 to 30% too narrow, by our tests."], "structure": {"cell": {"a": 14.324, "b": 3.502, "c": 9.364, "beta": 107.33}, "sites": [["Pd", "4i", 0.1174, 0, 0.4823], ["Ge", "4i", 0.4152, 0, 0.1904], ["Se", "4i", 0.4118, 0, 0.7071], ["S", "4i", 0.1294, 0, 0.9646], ["S", "4i", 0.3251, 0, 0.3476]], "relaxed_in": "r²SCAN+rVV10", "starting_structure": "a calculated one from the Open Quantum Materials Database"}, "values": {"trapping_energy_eV": 0.0}, "ground_state": {"method": "r²SCAN+rVV10", "program": "our DFT code", "energy_above_hull_meV_per_atom": 2, "magnetic_order": "none"}, "notes_on_the_results": {"notes": ["The supercell has 50 atoms, and its images lie 10.1 Å apart. In that cell, at one mean-value k-point, away from Γ, VASP relaxed seven starting distortions with PBEsol, in which none bound the hole, and then the likeliest of them with r²SCAN+rVV10. In r²SCAN+rVV10, at that k-point, the undistorted cell's highest filled orbital is 49% on Pd, 30% on S and 18% on Se, counting only what lies within spheres about the atoms.", "No self-trapped hole was found. From the likeliest starting structure it spread too far to count as localised in both functionals, even when the forces that it exerts on the atoms were artificially increased. So the trapping energy is given as 0. A large polaron, wider than the cell, isn't ruled out.", "A starting distortion around a single atom was calculated for Pd, S and Se, and for no other element. Much of the valence-band top lies on Pd."]}, "run_times": {"this_property": ["Our DFT code, r²SCAN single point, 2 runs (10 atoms): 11 s (60 k-points) and 23 s (225 k-points) on 4 vCPUs (AMD EPYC).", "Our DFT code, r²SCAN single point with band energies (10 atoms, 60 k-points, bands at 104 k-points): 9 s on 16 vCPUs (AMD EPYC).", "Our DFT code, r²SCAN single point with band energies, 2 runs (10 atoms, 60 k-points): 13 s (bands at 26 k-points) and 16 s (bands at 32 k-points) on 4 vCPUs (AMD EPYC).", "Our DFT code, r²SCAN DFPT Γ-point phonons, permittivity and Born charges with their ground state (10 atoms, 60 k-points, further k-points of its own for the field's response): 56 s on 16 vCPUs (Intel Xeon)."]}}